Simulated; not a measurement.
{"formula": "Na5PuO6", "space_group": "C2/m", "property": "lattice thermal conductivity", "of": {"temperature_K": 300}, "method": {"name": "the phonons' Boltzmann equation with three-phonon, four-phonon and isotope scattering but none by spins, and wave-like tunnelling between branches, on forces from r²SCAN", "program": "The DFT code, phono3py 4.13 and FourPhonon 1.3, with our own scripts for the force constants"}, "notes": ["The crystal is taken as perfectly ordered, and any mixing of its elements on one kind of site, as in a solid solution, would usually lower the conductivity, and greatly if their masses differ widely.", "The conductivity is a mean over directions, for the perfect lattice as it is at 0 K, whether or not that survives to this temperature.", "The force constants were fitted to the forces in 118 randomly displaced supercells, with Born charges found by perturbation theory with PBEsol+U, on the crystal as relaxed in that, with a U of 4 eV on Pu.", "The forces are those of the ferromagnetic state that was calculated, at 0 K. Heat that the spins carry is left out, and so is their scattering of phonons. That scattering would lower the lattice's part, above all where the spins are disordered. In our test at 300 K, MnF₂, MnO and MnTe, and NiO and Fe₂O₃ with a U, came out at 0.7 to 1.4 times their measured conductivities, but Cr₂O₃ at 3.4 times.", "The strongest bonds set the cubic forces' share, which says little of a loosely held atom.", "The carriers' medians are weighted by the heat that each mode carries, and that of the free path needn't be the product of the other two. These medians follow whichever modes still carry the heat, so more scattering can raise them.", "Branches are counted from the lowest at each wavevector.", "The phonons' mesh has 810 wavevectors, and a listed mode's share of the heat is that of all its equivalent wavevectors together. The modes nearest Γ also stand for the longer waves that the mesh misses, so their shares, and those of the lowest frequencies, depend on the mesh. The four-phonon rates are sampled at random, so the lifetime and share of a mode that is scattered mostly that way can be far off.", "Tunnelling between branches is in the conductivity, and is left out of the shares of the heat and of the medians.", "An element's sites are numbered in the order in which the structure lists them.", "The heat capacity and the diffusivity too are the vibrations' alone.", "Pu is taken as one isotope, and the defects that radioactive decay leaves in a real crystal, which lower its conductivity, are left out.", "Wavevectors q are in the reciprocal axes of the conventional cell. After ≡ comes the shortest equivalent one.", "The vibrations are calculated without spin–orbit coupling, which can shift them with such heavy atoms.", "We haven't tested the vibrations of any compound of Np, Pu, Am or Cm against measurement.", "The remaining notes are on the crystal's structure and ground state.", "A partly filled 5f shell has several states in r²SCAN, and a calculation can end in one that is up to 0.1 eV per atom above the lowest, with another gap and another ranking of the magnetic orders.", "r²SCAN puts the filled 5f levels of plutonium too high and the empty ones too low, so the real gap may be much wider than r²SCAN's, as it was by 1.5 to 2 eV in our tests of three dioxides.", "With spin–orbit coupling a gap in r²SCAN is usually too narrow, so it needn't be nearer the real one than the gap without.", "r²SCAN can choose the wrong magnetic order, or give one to a crystal that really has none."], "caution": "Some of these results are doubtful; see the notes after them.", "structure": {"cell": {"a": 5.769, "b": 9.918, "c": 5.698, "beta": 110.42}, "sites": [["Na", "2a", 0, 0, 0], ["Na", "4g", 0, 0.3249, 0], ["Na", "4h", 0, 0.1669, 0.5], ["Pu", "2d", 0, 0.5, 0.5], ["O", "4i", 0.2898, 0, 0.7108], ["O", "8j", 0.218, 0.3556, 0.7234]], "relaxed_in": "r²SCAN", "starting_structure": "a calculated one from the Open Quantum Materials Database"}, "values": {"conductivity_W_per_m_K": 2.5, "conductivity_by_axis_W_per_m_K": {"a": 2.6, "b": 2.4, "c": 2.5}, "principal_conductivities_W_per_m_K": [2.4, 2.5, 2.7], "isotopically_pure_conductivity_W_per_m_K": 2.5, "conductivity_in_100_nm_grains_W_per_m_K": 2.0, "conductivity_by_axis_within_one_100_nm_grain_W_per_m_K": {"a": 2.0, "b": 1.8, "c": 2.0}, "frequency_below_which_heat_is_carried_in_100_nm_grains_cm-1": {"50%": 88, "90%": 524}, "percent_of_heat_by_the_lowest_three_branches_in_100_nm_grains": 50, "lattice_thermal_diffusivity_mm2_per_s": 0.93, "isochoric_heat_capacity_MJ_per_m3_K": 2.71, "heat_carriers": {"median_free_path_nm": 8.6, "median_speed_km_per_s": 2.8, "median_lifetime_ps": 3.9, "percent_of_heat_capacity_that_carries_half_the_heat": 1.3}, "frequency_below_which_heat_is_carried_cm-1": {"50%": 70, "90%": 481}, "percent_of_heat_by_frequency_cm-1": {"0 to 100": 64, "100 to 200": 8, "200 to 300": 6, "300 to 400": 2, "400 to 500": 11, "500 to 600": 7, "over 600": 1}, "percent_of_heat_by_branch": {"1": 11, "2": 39, "3": 10, "4": 6, "5": 1, "6": 1, "7 to 36": 31}, "modes_that_carry_the_most_heat": [{"branch": 2, "at": "q = (0, 1/5, 1/9)", "equivalent_wavevectors": 4, "frequency_cm-1": 31, "speed_km_per_s": 3.1, "lifetime_ps": 56, "percent_of_heat": 5.1}, {"branch": 2, "at": "q = (1/9, 1/5, 0)", "equivalent_wavevectors": 4, "frequency_cm-1": 29, "speed_km_per_s": 3.0, "lifetime_ps": 42, "percent_of_heat": 3.7}, {"branch": 2, "at": "q = (1/9, 0, −1/9)", "equivalent_wavevectors": 2, "frequency_cm-1": 23, "speed_km_per_s": 2.9, "lifetime_ps": 74, "percent_of_heat": 3.5}, {"branch": 2, "at": "q = (0, 1/5, 0)", "equivalent_wavevectors": 2, "frequency_cm-1": 20, "speed_km_per_s": 2.9, "lifetime_ps": 70, "percent_of_heat": 3.3}, {"branch": 1, "at": "q = (1/9, 0, −1/9)", "equivalent_wavevectors": 2, "frequency_cm-1": 23, "speed_km_per_s": 2.9, "lifetime_ps": 62, "percent_of_heat": 2.8}, {"branch": 2, "at": "q = (1/9, 1/5, −2/9)", "equivalent_wavevectors": 4, "frequency_cm-1": 45, "speed_km_per_s": 3.0, "lifetime_ps": 27, "percent_of_heat": 1.9}, {"branch": 2, "at": "q = (2/9, 1/5, −1/9)", "equivalent_wavevectors": 4, "frequency_cm-1": 43, "speed_km_per_s": 3.0, "lifetime_ps": 26, "percent_of_heat": 1.7}, {"branch": 2, "at": "q = (1/9, 1/5, 1/9)", "equivalent_wavevectors": 4, "frequency_cm-1": 40, "speed_km_per_s": 2.9, "lifetime_ps": 16, "percent_of_heat": 1.1}], "heat_capacity_weighted_anharmonic_linewidth_percent_of_frequency": 5.3, "that_linewidth_without_four_phonon_scattering_percent": 2.3, "cubic_forces_at_classical_thermal_displacements_percent_of_harmonic": 17, "four_phonon_percent_of_heat_carrying_phonons_scattering": 18, "tunnelling_percent_of_conductivity": 12}, "ground_state": {"method": "r²SCAN", "program": "dft", "energy_above_hull_meV_per_atom": 0, "magnetic_order": "ferromagnetic", "kind_of_order_is_decided_in_this_method": false}, "notes_on_the_results": {"notes": ["The direction of the lowest principal value lies along b.", "The conductivity would be 58% higher without four-phonon scattering, and 1% lower in the relaxation-time approximation. The rise without four-phonon scattering is more than those collisions' share suggests, partly since it rests on modes with little other scattering, which are sampled coarsely.", "Our own correction for the longest sound waves, which phono3py's mesh samples poorly, gives 9% of the conductivity.", "The grains' walls are taken to scatter every phonon. The conductivity in grains includes 0.30 W/(m K) of tunnelling, which was calculated again with the walls' scattering added to the modes' widths. The values by axis within one grain include tunnelling.", "Tunnelling isn't calculated again for the mean values without four-phonon scattering and with one isotope of each element, but is held at 0.30 W/(m K).", "By the fitted force constants, the lowest optical mode at Γ is 60 cm⁻¹, with 90% of its kinetic energy on Na (83% on Na1); and the lowest mode of the waves that double the cell, at the zone-boundary point q = (1, 0, 0) ≡ (0, 1, 0), is 57 cm⁻¹, with 59% of its kinetic energy on Na (50% on Na1) and 31% on Pu. A mode can be low because its atoms are heavy, so these shares needn't show which atom is held most loosely.", "At 300 K its phonons are strongly damped. Heat then also shifts their frequencies, which is left out, and can change the value by a third or more.", "A separate calculation of its harmonic spectrum, by frozen waves, found no imaginary mode at its own wavevectors.", "The remaining notes are on the crystal's structure and ground state.", "The ground state's moments on plutonium are the spins alone, without the orbital moments that spin–orbit coupling brings. The real moments on plutonium, and their order, may be quite different, or they may vanish.", "The magnetic order is undecided, since the lowest states are too close to rank with confidence.", "The gap depends on the order: in r²SCAN and on the same k-points, another state, with opposed spins and no net moment, has a gap that is 0.07 eV wider."], "on_the_method": {"known_error": "In our test of r²SCAN near 300 K on 7 crystals with such strongly damped phonons, it was typically a factor of 1.4 from the measured value, and mostly too low. None of those was a metal or a magnet, or held hydrogen."}}, "run_times": {"this_property": ["Drawing of randomly displaced supercells: 2 s on 4 vCPUs (AMD EPYC).", "r²SCAN single point, 110 runs (spin-polarised): from 26 s (36 atoms, 12 k-points) to 1.8 min (60 atoms, 2×2×2 k-mesh) on 16 vCPUs, summing to 1.8 h.", "r²SCAN single point, 12 runs (36 atoms, spin-polarised): from 72 s to 1.9 min (both of those: 2×2×2 k-mesh) on 4 vCPUs (AMD EPYC), summing to 17 min.", "PBEsol+U single point, 4 runs (12 atoms, spin-polarised): from 6 s (36 k-points, light settings) to 16 s (4×4×4 k-mesh) on 4 vCPUs (AMD EPYC), summing to 44 s.", "PBEsol+U single point (12 atoms, 294 k-points, spin-polarised): 16 s on 16 vCPUs (AMD EPYC).", "PBEsol+U search for the lowest filling of the orbitals, 2 runs (12 atoms, 3×3×3 k-mesh, spin-polarised, light settings): 4 to 63 s each on 4 vCPUs (AMD EPYC).", "PBEsol+U relaxation (12 atoms, 4×4×4 k-mesh, spin-polarised, 5 steps): 25 s on 16 vCPUs (AMD EPYC).", "PBEsol+U single point with band energies, 2 runs (12 atoms, 294 k-points, spin-polarised): 16 s (bands at 30 k-points) and 20 s (bands at 148 k-points) on 16 vCPUs (AMD EPYC).", "PBEsol+U DFPT permittivity and Born charges with their ground state (12 atoms, 96 k-points, 192-point k-mesh for the field's response in a reduced basis, 576-point k-mesh for the sum of the electric susceptibility, spin-polarised): 2.9 min on 16 vCPUs (AMD EPYC).", "phono3py and FourPhonon, phonon Boltzmann transport with three-phonon scattering and randomly sampled four-phonon processes, after a fit of force constants to given forces (12 atoms, 810 three-phonon q-points): 6.8 min on 16 vCPUs (Intel Xeon).", "Together these used 33 vCPU-hours."]}}